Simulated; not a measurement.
{"formula": "TlMgF3", "space_group": "Pm-3m", "property": "band gap", "method": {"name": "HSE06, without phonons or spin–orbit coupling, but for the values that name the coupling", "program": "our DFT code", "known_error": "In our tests on ten halides of Tl or Pb, HSE06 without spin–orbit coupling missed the measured gap by 0.3 eV on average, either way."}, "notes": ["The change that spin–orbit coupling makes to the gap is from HSE06 made self-consistent with it.", "In our tests on five halides of Tl or Pb, HSE06's gap with the coupling was 0.4 to 1.0 eV narrower than the measured one."], "values": {"band_gap_eV": 5.24, "gap_type": "indirect", "valence_top_at": "M", "conduction_bottom_at": "X", "least_direct_gap_eV": 5.37, "least_direct_gap_at": "X", "band_gap_with_spin_orbit_eV": 5.02, "least_direct_gap_with_spin_orbit_eV": 5.16}, "structure": {"cell": {"a": 4.08}, "sites": [["Tl", "1a", 0, 0, 0], ["Mg", "1b", 0.5, 0.5, 0.5], ["F", "3c", 0, 0.5, 0.5]], "relaxed_in": "r²SCAN", "starting_structure": "a calculated one from the Materials Project"}, "ground_state": {"method": "r²SCAN", "program": "our DFT code", "energy_above_hull_meV_per_atom": 0, "band_gap_eV": 4.65, "band_gap_with_spin_orbit_eV": 4.41, "magnetic_order": "none"}, "repeats": [{"of": "relaxation and ground state", "report": ["VASP relaxed TlMgF₃ again in r²SCAN, from our DFT code's structure but with its own starting spins, with VASP's own PAW files and energies of the elements. Our DFT code's values are in brackets.", "It has space group Pm-3m, with a = 4.073 Å (4.080 Å).", "Formation energy: −3.087 eV per atom (−3.069).", "Volume: 13.51 Å³ per atom (13.59).", "Gap in HSE06: 5.23 eV (5.24).", "Gap in r²SCAN: 4.65 eV (4.65).", "For the gap, VASP ran HSE06 on a coarse k-mesh. Its gap is corrected by the change in our DFT code's from that mesh to the ground state's, which is under 0.01 eV."], "run_times": {"this_calculation": ["The learned potential PET-OMat, finite-difference Hessian to precondition DFT's relaxation, 2 runs (5 atoms): 8 to 11 s each on 4 vCPUs (AMD EPYC).", "Our DFT code, HSE06 single point with band energies (5 atoms, 32 k-points, bands at 2 k-points): 5 s on 16 vCPUs (AMD EPYC)."]}}], "run_times": {"this_property": ["Our DFT code, HSE06 single point with band energies, 2 runs (5 atoms): 5 s (54 k-points, bands at 2 k-points) and 7 s (5×5×5 k-mesh, bands at 3 k-points) on 16 vCPUs.", "Our DFT code, HSE06+SOC single point with band energies (5 atoms, 54 k-points, bands at 2 k-points): 15 s on 16 vCPUs (Intel Xeon).", "Together these used 7.2 vCPU-minutes."]}}